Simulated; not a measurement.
{"formula": "Y2CBi", "space_group": "R-3m", "property": "optical response and colour of a metal", "method": {"name": "r²SCAN", "program": "dft", "known_error": "In our tests on 21 metals, its reflectance near 633 nm missed the measured one by 4 percentage points in the median, but by 19 to 28 in copper, TiN and AuAl₂, and in an earlier test by 38 in VN."}, "notes": ["The spectrum is that of independent particles, without local fields or spin–orbit coupling. The free electrons' damping isn't calculated, but taken as 0.1 eV. The transitions between bands are smeared by 0.1 eV, and their lifetimes, which would smooth peaks and dips, are left out.", "The lowest plasmon is taken as the first energy at which ε₁ rises through zero with an ε₂ under 2, or under 5 if that zero is sharp. The strongest peak of energy loss can lie far higher. Over 8 eV ε₁ often grazes zero, so the plasmon can be many eV wide, and another zero could have counted. Its energy hasn't been tested against measurement."], "values": {"unscreened_plasma_energy_of_free_electrons_eV": 4.15, "least_unscreened_plasma_energy_over_polarisations_eV": 1.21, "polarisation_of_plasmon_and_onset": "across c", "lowest_plasmon_eV": 15.44, "interband_onset_eV": null, "reflectance_percent": {"450 nm": 49, "550 nm": 52, "633 nm": 51, "650 nm": 51}, "permittivity_at_633_nm": {"ε1": 0.57, "ε2": 13}, "interband_ε2": {"0.5 eV": 23, "0.75 eV": 26, "1 eV": 26, "1.25 eV": 11, "1.5 eV": 12, "2 eV": 12, "3 eV": 7.1, "5 eV": 8.2}, "colour_CIELAB": {"L*": 77, "a*": -2, "b*": 2, "C*": 3}, "sunlight_absorbed_by_an_opaque_piece_percent": 47, "daylight_through_a_10_nm_film_percent": 31, "width_of_hyperbolic_range_eV": 0.2, "absorption_of_a_small_sphere_in_water_um2_per_um3": {"400 to 700 nm": 23, "700 to 1350 nm": 5.5}, "mean_interband_ε2_from_800_to_2500_nm": 20}, "structure": {"cell": {"a": 3.697, "c": 23.132}, "sites": [["Y", "6c", 0, 0, 0.2764], ["C", "3a", 0, 0, 0], ["Bi", "3b", 0, 0, 0.5]], "relaxed_in": "r²SCAN", "starting_structure": "a calculated one from the Alexandria database"}, "ground_state": {"method": "r²SCAN", "program": "dft", "energy_above_hull_meV_per_atom": 67, "magnetic_order": "none"}, "notes_on_the_results": {"notes": ["A reflectance is a flat surface's at normal incidence, and the colour is that of its mirror reflection in daylight. They and ε are means over polarisations. The film is free-standing, and the sunlight is AM1.5G. The sphere is far smaller than the wavelength, and a value for a range is a mean over photon energy.", "The crystal is so anisotropic that the film is calculated from the whole tensor of ε, and not from its mean. The film's value is the daylight that passes through flat grains which are much wider than the wavelength, averaged over all their orientations, for unpolarised light that falls face on. A single crystal 10 nm thick would pass 29 to 34%, depending on its orientation. A film whose grains are far smaller than its thickness would pass 32%, by Bruggeman's effective medium. We haven't tested either model of the grains against a measured film, and grains of a size between them can give a value outside both.", "The free electrons' plasma energy is 4.15 eV (5.0 across c and 1.2 along c). The plasmon is given for light polarised across c, where the crystal conducts best. That polarisation's ε₁ first rises through zero at 3.28 eV, but with an ε₂ of 4.2 that is too damped to count as a plasmon. With such a loss a zero counts only if its width is under a fifth of its energy, and this one's width is 0.88 eV. The lowest zero that is sharp, or has little loss, is the plasmon at 15.44 eV.", "Up to 8 eV, the mean ε₂ of the transitions between bands has local peaks of 32 at 0.9 eV, 15 at 1.7 eV and 10 at 4.7 eV. For light polarised across c, the ε₂ of the transitions between bands is already over 1 at 0.3 eV, the lowest energy that is looked at, so no onset is given. A clear window, in which it stays under 1 just above the plasmon, is looked for only where the plasmon lies under 5 eV.", "At 633 nm, by axis, ε is −5.4 + 14i across c and 13 + 9.3i along c. Depending on the polarisation, it reflects 57% across c and 38% along c, a contrast of 19 points.", "Between 0.5 and 5 eV, a small sphere of it in water absorbs with its most prominent peak at 3.10 eV, where its cross-section for each volume is 47 μm² per μm³ and ε is −1.9 + 4.6i for the polarisation that absorbs most. By 5 eV that cross-section has risen further, to 63. The sphere's plasmon needs ε₁ near −3.5 and a small ε₂.", "From 1.06 eV to 1.26 eV the crystal is hyperbolic: ε₁ is negative for one polarisation and positive for another, and in both larger in size than ε₂. The loss matters least at 1.16 eV, where ε is −22 + 18i across c and 13 + 5.8i along c. Its lower end is set by the negative ε₁, and just beyond it ε is −30 + 30i across c. Its upper end is set by the negative ε₁, and just beyond it ε is −14 + 14i across c."]}, "run_times": {"this_property": ["r²SCAN single point with independent-particle optics (4 atoms, 722 k-points, 361-point k-mesh for the optics, 58 bands, k·p interpolation between the k-points): 28 s on 4 vCPUs (AMD EPYC)."]}}